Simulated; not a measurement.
{"formula": "Y2Rh5B4", "space_group": "Fmmm", "property": "electric field gradients and quadrupole couplings", "method": {"name": "r²SCAN", "program": "dft", "known_error": "In our tests on 74 crystals, 83 quadrupole couplings of various elements lay typically 10% from the measured ones, and within 25% four times in five, though small ones can be far off."}, "notes": ["The gradients are for atoms at rest. Vzz is the tensor's principal value of largest size. A coupling is the size of eQVzz/h, for the isotope's tabulated quadrupole moment Q (Stone, IAEA, INDC(NDS)-0833, 2021). A site's number counts its element's sites in the structure's order."], "caution": "Some of these results are doubtful; see the notes after them.", "structure": {"cell": {"a": 5.428, "b": 9.681, "c": 11.293}, "sites": [["Y", "8i", 0, 0, 0.3576], ["Rh", "4a", 0, 0, 0], ["Rh", "8e", 0.25, 0.25, 0], ["Rh", "8f", 0.25, 0.25, 0.25], ["B", "16m", 0, 0.1562, 0.1328]], "relaxed_in": "r²SCAN", "starting_structure": "a calculated one from the Open Quantum Materials Database"}, "values": {"sites": {"Y": {"Vzz_1e21_V_per_m2": 7.38, "asymmetry": 0.9}, "Rh1": {"Vzz_1e21_V_per_m2": 5.14, "asymmetry": 0.5}, "Rh2": {"Vzz_1e21_V_per_m2": -4.05, "asymmetry": 0.53}, "Rh3": {"Vzz_1e21_V_per_m2": -3.99, "asymmetry": 0.52}, "B": {"Vzz_1e21_V_per_m2": 0.74, "asymmetry": 0.78, "Vzz_axis": "at 89° to its shortest bond (to Rh)", "isotope": "11B", "quadrupole_coupling_size_MHz": 0.73, "highest_NQR_line_MHz": 0.4}}}, "ground_state": {"method": "r²SCAN", "program": "dft", "energy_above_hull_meV_per_atom": 0, "magnetic_order": "none"}, "notes_on_the_results": {"notes": ["By Löwdin's projections, B's p orbital along the axis of Vzz holds 0.81 electrons, and the two across it 0.87 each on average. These counts move charge from anions to cations, so they compare only between sites with like neighbours, and to about 0.03 electron. In our tests an imbalance of under 0.2 electron followed the gradient poorly.", "At Y, Rh1, Rh2 and Rh3, a coarser mesh of k-points may change the gradient by up to a quarter, or by 0.04 × 10²¹ V/m² where it is small.", "Where the asymmetry is near 1, Vzz's sign and axis say little."]}, "run_times": {"this_property": ["r²SCAN single point with electric field gradients, 2 runs (11 atoms): 9 s (9×9×9 k-mesh) and 13 s (1,372 k-points) on 16 vCPUs (AMD EPYC).", "r²SCAN single point (11 atoms, 9×9×9 k-mesh): 12 s on 16 vCPUs (AMD EPYC).", "Together these used 9.1 vCPU-minutes."]}}